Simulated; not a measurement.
{"series": "Ions by the loss of Cl from CCl2X, in the gas", "what_changes": "the ligand X", "about": "These values are gathered from the members' own records, and the series may have further members that aren't given here. A pair of members is compared in the methods that have both. The methods disagree on it if two put it in opposite orders, each by more than any stated margin, and it's otherwise too close to tell if one is within that margin. Signs are counted likewise. A percentage is null where the mean size is within the margin. Agreement between methods doesn't show that they're right.", "quantities": [{"quantity": "the threshold at 0 K of dissociative attachment, with the electron on what is lost, in eV", "methods_and_checks": ["A threshold is the least energy that an electron has to bring for the parts at rest, with no barrier or resonance calculated, and a negative one means that the step gives out energy. Single points in PySCF, in a triple-zeta basis with diffuse functions (quadruple zeta for CCSD(T)), on ωB97X-D3(BJ) structures, with a shared spin–orbit shift and, unless the value is vertical, zero-point energy. A member may never have been made. Each ion has the lowest form that any start reached. Other isomers weren't searched for, and may lie lower. Thresholds of attachment aren't checked against measurements."], "members": [{"member": "e⁻ + CFCl2 → CFCl + Cl⁻ (X = F)", "ωB97M-V": -1.1, "PBE0-D3(BJ)": -0.71, "r²SCAN-D4": -0.75, "B2GP-PLYP-D3(BJ)": -0.95, "CCSD(T)": -1.1}, {"member": "e⁻ + CCl2Br → CClBr + Cl⁻ (X = Br)", "ωB97M-V": -0.68, "PBE0-D3(BJ)": -0.38, "r²SCAN-D4": -0.48, "B2GP-PLYP-D3(BJ)": -0.57, "CCSD(T)": -0.72}, {"member": "e⁻ + CCl2I → CClI + Cl⁻ (X = I)", "ωB97M-V": -0.55, "PBE0-D3(BJ)": -0.3, "r²SCAN-D4": -0.42, "B2GP-PLYP-D3(BJ)": -0.48, "CCSD(T)": -0.63}], "agreement": {"margin": 0.05, "all methods": {"on_each_member's_sign": {"agree": 3, "disagree": 0}, "on_each_pair's_order": {"agree": 3, "disagree": 0}}, "PBE0-D3(BJ) against ωB97M-V": {"on_each_member's_sign": {"agree": 3, "disagree": 0}, "on_each_pair's_order": {"agree": 3, "disagree": 0}, "mean_difference": 0.313, "mean_absolute_difference_as_percent_of_the_mean_size": 40.3, "mean_absolute_difference_in_changes_between_members_as_percent_of_their_mean_size": 25.5}, "r²SCAN-D4 against ωB97M-V": {"on_each_member's_sign": {"agree": 3, "disagree": 0}, "on_each_pair's_order": {"agree": 3, "disagree": 0}, "mean_difference": 0.227, "mean_absolute_difference_as_percent_of_the_mean_size": 29.2, "mean_absolute_difference_in_changes_between_members_as_percent_of_their_mean_size": 40.0}, "B2GP-PLYP-D3(BJ) against ωB97M-V": {"on_each_member's_sign": {"agree": 3, "disagree": 0}, "on_each_pair's_order": {"agree": 3, "disagree": 0}, "mean_difference": 0.11, "mean_absolute_difference_as_percent_of_the_mean_size": 14.2, "mean_absolute_difference_in_changes_between_members_as_percent_of_their_mean_size": 14.5}, "CCSD(T) against ωB97M-V": {"on_each_member's_sign": {"agree": 3, "disagree": 0}, "on_each_pair's_order": {"agree": 3, "disagree": 0}, "mean_difference": -0.04, "mean_absolute_difference_as_percent_of_the_mean_size": 5.2, "mean_absolute_difference_in_changes_between_members_as_percent_of_their_mean_size": 14.5}}}, {"quantity": "the threshold at 0 K of dissociative ionisation, in eV", "methods_and_checks": ["A threshold is the least energy that an electron has to bring for the parts at rest, with no barrier or resonance calculated, and a negative one means that the step gives out energy. Single points in PySCF, in a triple-zeta basis with diffuse functions (quadruple zeta for CCSD(T)), on ωB97X-D3(BJ) structures, with a shared spin–orbit shift and, unless the value is vertical, zero-point energy. A member may never have been made. Each ion has the lowest form that any start reached. Other isomers weren't searched for, and may lie lower. The check that follows covers only the members that are marked as within it. On 16 measured thresholds of dissociative ionisation (of halomethanes, three hydrides and three carbonyls), ωB97M-V is off by a mean of 0.25 eV (2.1%), which passes the limit of 3% that was set beforehand, as do its trends."], "members": [{"member": "e⁻ + CFCl2 → CFCl⁺ + Cl + 2 e⁻ (X = F)", "ωB97M-V": 12.6, "PBE0-D3(BJ)": 12.71, "r²SCAN-D4": 12.65, "B2GP-PLYP-D3(BJ)": 12.53, "CCSD(T)": 12.59}, {"member": "e⁻ + CCl2Br → CClBr⁺ + Cl + 2 e⁻ (X = Br)", "ωB97M-V": 11.88, "PBE0-D3(BJ)": 11.93, "r²SCAN-D4": 11.82, "B2GP-PLYP-D3(BJ)": 11.76, "CCSD(T)": 11.83}, {"member": "e⁻ + CCl2I → CClI⁺ + Cl + 2 e⁻ (X = I)", "ωB97M-V": 11.63, "PBE0-D3(BJ)": 11.64, "r²SCAN-D4": 11.52, "B2GP-PLYP-D3(BJ)": 11.46, "CCSD(T)": 11.5}], "agreement": {"margin": 0.05, "all methods": {"on_each_member's_sign": {"agree": 3, "disagree": 0}, "on_each_pair's_order": {"agree": 3, "disagree": 0}}, "PBE0-D3(BJ) against ωB97M-V": {"on_each_member's_sign": {"agree": 3, "disagree": 0}, "on_each_pair's_order": {"agree": 3, "disagree": 0}, "mean_difference": 0.0567, "mean_absolute_difference_as_percent_of_the_mean_size": 0.5, "mean_absolute_difference_in_changes_between_members_as_percent_of_their_mean_size": 10.3}, "r²SCAN-D4 against ωB97M-V": {"on_each_member's_sign": {"agree": 3, "disagree": 0}, "on_each_pair's_order": {"agree": 3, "disagree": 0}, "mean_difference": -0.04, "mean_absolute_difference_as_percent_of_the_mean_size": 0.6, "mean_absolute_difference_in_changes_between_members_as_percent_of_their_mean_size": 16.5}, "B2GP-PLYP-D3(BJ) against ωB97M-V": {"on_each_member's_sign": {"agree": 3, "disagree": 0}, "on_each_pair's_order": {"agree": 3, "disagree": 0}, "mean_difference": -0.12, "mean_absolute_difference_as_percent_of_the_mean_size": 1.0, "mean_absolute_difference_in_changes_between_members_as_percent_of_their_mean_size": 10.3}, "CCSD(T) against ωB97M-V": {"on_each_member's_sign": {"agree": 3, "disagree": 0}, "on_each_pair's_order": {"agree": 3, "disagree": 0}, "mean_difference": -0.0633, "mean_absolute_difference_as_percent_of_the_mean_size": 0.5, "mean_absolute_difference_in_changes_between_members_as_percent_of_their_mean_size": 12.4}}}, {"quantity": "the threshold at 0 K of dissociative attachment, with the electron on what remains, in eV", "methods_and_checks": ["A threshold is the least energy that an electron has to bring for the parts at rest, with no barrier or resonance calculated, and a negative one means that the step gives out energy. Single points in PySCF, in a triple-zeta basis with diffuse functions (quadruple zeta for CCSD(T)), on ωB97X-D3(BJ) structures, with a shared spin–orbit shift and, unless the value is vertical, zero-point energy. A member may never have been made. Each ion has the lowest form that any start reached. Other isomers weren't searched for, and may lie lower. Thresholds of attachment aren't checked against measurements."], "members": [{"member": "e⁻ + CFCl2 → CFCl⁻ + Cl (X = F)", "ωB97M-V": 1.49, "PBE0-D3(BJ)": 1.66, "r²SCAN-D4": 1.57, "B2GP-PLYP-D3(BJ)": 1.46, "CCSD(T)": 1.43}, {"member": "e⁻ + CCl2Br → CClBr⁻ + Cl (X = Br)", "ωB97M-V": 1.19, "PBE0-D3(BJ)": 1.28, "r²SCAN-D4": 1.15, "B2GP-PLYP-D3(BJ)": 1.14, "CCSD(T)": 1.05}, {"member": "e⁻ + CCl2I → CClI⁻ + Cl (X = I)", "ωB97M-V": 1.11, "PBE0-D3(BJ)": 1.17, "r²SCAN-D4": 1.03, "B2GP-PLYP-D3(BJ)": 1.06, "CCSD(T)": 0.97}], "agreement": {"margin": 0.05, "all methods": {"on_each_member's_sign": {"agree": 3, "disagree": 0}, "on_each_pair's_order": {"agree": 3, "disagree": 0}}, "PBE0-D3(BJ) against ωB97M-V": {"on_each_member's_sign": {"agree": 3, "disagree": 0}, "on_each_pair's_order": {"agree": 3, "disagree": 0}, "mean_difference": 0.107, "mean_absolute_difference_as_percent_of_the_mean_size": 8.4, "mean_absolute_difference_in_changes_between_members_as_percent_of_their_mean_size": 28.9}, "r²SCAN-D4 against ωB97M-V": {"on_each_member's_sign": {"agree": 3, "disagree": 0}, "on_each_pair's_order": {"agree": 3, "disagree": 0}, "mean_difference": -0.0133, "mean_absolute_difference_as_percent_of_the_mean_size": 5.3, "mean_absolute_difference_in_changes_between_members_as_percent_of_their_mean_size": 42.1}, "B2GP-PLYP-D3(BJ) against ωB97M-V": {"on_each_member's_sign": {"agree": 3, "disagree": 0}, "on_each_pair's_order": {"agree": 3, "disagree": 0}, "mean_difference": -0.0433, "mean_absolute_difference_as_percent_of_the_mean_size": 3.4, "mean_absolute_difference_in_changes_between_members_as_percent_of_their_mean_size": 5.3}, "CCSD(T) against ωB97M-V": {"on_each_member's_sign": {"agree": 3, "disagree": 0}, "on_each_pair's_order": {"agree": 3, "disagree": 0}, "mean_difference": -0.113, "mean_absolute_difference_as_percent_of_the_mean_size": 9.0, "mean_absolute_difference_in_changes_between_members_as_percent_of_their_mean_size": 21.1}}}]}